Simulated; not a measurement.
{"formula": "Mg3CrRh4", "space_group": "P4/mmm", "property": "orbital make-up of the electronic states", "method": {"name": "r²SCAN, with Löwdin's projections of the states", "program": "our DFT code", "known_error": "In our tests on 61 crystals, our DFT code and VASP agreed within 0.05 eV on a centre and 1 point on a share nine times in ten, but another choice of orbitals often changes a share by 10 to 60% of itself, and typically moves a centre by 0.1 eV, or by 0.3 for an early metal's d and 0.7 for a metal's p."}, "notes": ["Our DFT code projects the states on free atoms' orbitals, made orthogonal by Löwdin's method, and our own script averages over energy, so counts and shares are approximate.", "A shell's centre is the mean energy of the middle 80% of its filled states, over all its element's atoms, and its marks are the means around their 10% and 90% points. Its count includes its share of the bonds, so a formally empty shell has one too.", "Energies are from the Fermi level, and states are counted down to −12 eV, or −17 for Cr 3d. A shell may have gaps between its marks, so its centre is a mean and needn't be a level. Weight in a distant band can pull a mark far out, and the centre too.", "Densities of states are of both spins, and are converged to about 5%, except beside narrow peaks and in dips. Those at the Fermi level are averaged over about 0.1 eV, so beside a steep edge they take in its tail.", "The rest of the states lies in shells that aren't named, such as most elements' outer s, or in no orbital, as between the atoms. Most metals' empty p shells aren't projected on, so their neighbours' counts and shares take in part of that weight.", "The remaining notes are on the crystal's structure and ground state.", "r²SCAN puts the magnetic metals Cr, Fe and Co too low in energy beside many of their compounds, so one that has been made can seem unstable, most of all where that element is among its competing phases.", "r²SCAN can give a metal moments that are too large, or that the real one lacks, and can choose the wrong order."], "values": {"filled_shells": {"Cr 3d": {"electrons_per_atom": 4.8, "centre_eV": -2.01, "lower_mark_eV": -3.9, "upper_mark_eV": -0.3}, "Rh 4d": {"electrons_per_atom": 8.7, "centre_eV": -2.19, "lower_mark_eV": -3.8, "upper_mark_eV": -0.8}}, "states_at_the_fermi_level_per_eV_per_atom": 0.43, "mean_states_per_eV_per_atom_in_ranges_from_the_fermi_level": {"−1.5 to 0 eV": 1.26, "−0.3 to 0 eV": 0.6, "0 to 0.3 eV": 0.39, "0 to 1.5 eV": 0.39}, "shares_at_the_fermi_level_percent": {"Rh 4d": 53, "Cr 3d": 20, "the rest": 27}, "states_at_the_fermi_level_per_eV_per_atom_of_its_element": {"Cr 3d": 0.68, "Rh 4d": 0.45}}, "structure": {"cell": {"a": 4.318, "c": 6.154}, "sites": [["Mg", "1a", 0, 0, 0], ["Mg", "1b", 0, 0, 0.5], ["Mg", "1c", 0.5, 0.5, 0], ["Cr", "1d", 0.5, 0.5, 0.5], ["Rh", "4i", 0, 0.5, 0.2584]], "relaxed_in": "r²SCAN", "starting_structure": "a guess, made by putting other elements into another crystal's structure, and relaxing or resizing it with learned potentials"}, "ground_state": {"method": "r²SCAN", "program": "our DFT code", "energy_above_hull_meV_per_atom": 6, "magnetic_order": "antiferromagnetic"}, "notes_on_the_results": {"notes": ["Within 1.5 eV of the Fermi level the density of states, per eV and atom and averaged over about 0.1 eV, is highest (1.89) at −1.30 eV. Within 1.5 eV of the Fermi level it is lowest (0.27) at +1.30 eV.", "The remaining notes are on the crystal's structure and ground state.", "The crystal lies 6 meV per atom above another structure of this formula, one from our own calculations in space group P4/mmm too but with its atoms arranged differently."]}, "run_times": {"this_property": ["Our DFT code, r²SCAN single point with density of states (16 atoms, 7×7×7 k-mesh, 12×12×12 k-mesh for the density of states, spin-polarised): 80 s on 16 vCPUs (AMD EPYC)."]}}